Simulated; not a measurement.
{"formula": "BaCeCuTe3", "space_group": "Cmcm", "property": "electric field gradients and quadrupole couplings", "method": {"name": "r²SCAN+rVV10", "program": "dft", "known_error": "In our tests on 74 crystals, none a known magnet or with a U, 83 quadrupole couplings lay typically 10% from the measured ones, but small ones can be far off, and in four salts with nearly degenerate d orbitals Fe's Mössbauer splittings were mostly 1.6 to 3 times too large."}, "notes": ["The gradients are for atoms at rest. Vzz is the tensor's principal value of largest size. A coupling is the size of eQVzz/h, for the isotope's tabulated quadrupole moment Q (Stone, IAEA, INDC(NDS)-0833, 2021). A site's number counts its element's sites in the structure's order.", "Spin–orbit coupling is left out, which can move the gradients at and beside Ce and Te. In our tests it moved some heavy elements' by next to nothing, and Bi's in Bi₂Se₃ by over half.", "The gradients are those of the magnetic state, whose order, uneven filling of the orbitals or slight distortion can give a site a gradient or an asymmetry that the structure's symmetry forbids. Where it makes a site's atoms differ, the largest is given. An NQR line leaves out the hyperfine field of that order, which would split it.", "The remaining notes are on the crystal's structure and ground state.", "r²SCAN leaves the 4f electron of trivalent Ce at the Fermi level, which can make an insulator a metal. A partly filled 4f shell has several states in r²SCAN, and a calculation can end in one that is up to 0.1 eV per atom above the lowest.", "Beside the open 4f shell of trivalent Ce, Eu or Yb, the gap in r²SCAN+rVV10 usually opens at the 4f levels, and was 4 to 8 times too narrow in our tests on five oxides.", "r²SCAN+rVV10 can choose the wrong magnetic order, or give one to a crystal that really has none."], "caution": "Some of these results are doubtful; see the notes after them.", "values": {"sites": {"Ba": {"Vzz_1e21_V_per_m2": -3.38, "asymmetry": 0.6, "isotope": "137Ba", "quadrupole_coupling_size_MHz": 19.3, "highest_NQR_line_MHz": 10.2}, "Ce": {"Vzz_1e21_V_per_m2": null}, "Cu": {"Vzz_1e21_V_per_m2": -1.01, "asymmetry": 0.17, "Vzz_axis": "along c", "isotope": "63Cu", "quadrupole_coupling_size_MHz": 5.36, "highest_NQR_line_MHz": 2.69}, "Te1": {"Vzz_1e21_V_per_m2": -15.0, "asymmetry": 0.91}, "Te2": {"Vzz_1e21_V_per_m2": 15.2, "asymmetry": 0.1}}}, "structure": {"cell": {"a": 4.503, "b": 14.785, "c": 11.756}, "sites": [["Ba", "4c", 0, 0.2527, 0.25], ["Ce", "4a", 0, 0, 0], ["Cu", "4c", 0, 0.5338, 0.25], ["Te", "4c", 0, 0.931, 0.25], ["Te", "8f", 0, 0.359, 0.5699]], "relaxed_in": "r²SCAN+rVV10", "starting_structure": "a calculated one from the Open Quantum Materials Database"}, "ground_state": {"method": "r²SCAN+rVV10", "program": "dft", "energy_above_hull_meV_per_atom": 0, "magnetic_order": "antiferromagnetic", "kind_of_order_is_decided_in_this_method": false}, "notes_on_the_results": {"notes": ["In 10²¹ V/m², Vzz comes out as −1.64 (asymmetry 0.44) at Ce. That isn't given as a value, since the f shell may be partly filled, and this calculation can't be relied on for which of its orbitals are filled.", "By Löwdin's projections, Cu's d orbitals hold 9.83 electrons, and dxy + dx²−y² − (dxz + dyz)/2 − dz² is +0.01, with z along the axis of Vzz. These counts move charge from anions to cations, so they compare only between sites with like neighbours, and to about 0.03 electron. A positive imbalance makes Vzz more positive, but uneven p orbitals, which aren't counted, often outweigh it.", "Where the asymmetry is near 1, Vzz's sign and axis say little.", "The remaining notes are on the crystal's structure and ground state.", "The magnetic order is undecided, since the states that were compared may fill their orbitals differently."]}, "run_times": {"this_property": ["r²SCAN+rVV10 single point with electric field gradients (12 atoms, 120 k-points, spin-polarised): 92 s on 16 vCPUs (AMD EPYC).", "r²SCAN+rVV10 single point (12 atoms, 120 k-points, spin-polarised): 2.0 min on 16 vCPUs (AMD EPYC).", "Together these used 56 vCPU-minutes."]}}